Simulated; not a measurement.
{"material": "Mo₂C on GaN(0001)", "family": "contacts to nitride semiconductors", "design": {"semiconductor": "GaN", "face": "(0001)", "contact": "Mo2C"}, "name": "Mo₂C on GaN(0001)", "semiconductor": "GaN", "semiconductor_face": "(0001)", "contact": "Mo2C", "contact_structure": "ζ-Fe₂N type", "contact_space_group": "Pbcn", "spin": "none, so any magnetic order is left out", "terminating_element": null, "segregated_element": null, "method": "Periodic cells of alternating semiconductor and contact, each with two interfaces and its own orientation of the contact, which takes the strain. The learned potential PET-MAD chose each cell's endings and arrangement. Our DFT code then relaxed all but the semiconductor's middle in r²SCAN (PAW, 480 eV). A barrier joins r²SCAN's Fermi level to the bulk's HSE06 band edges through the electrostatic potential in that middle, with spin–orbit coupling in the valence edge. It is the named face's, and the interface energy is the mean of that face's and the opposite one's. The interface energy is against the bulk semiconductor and the strained contact, whose strain energy is the learned potential's, at the chemical potentials given, which are in the middle of any range that is left free, and against the pure element for any added atoms. That with no reservoir has each cell at the potentials that favour it least, of those that the two crystals allow. A relaxation has settled once its forces are under 0.12 eV/Å and the next step promises under 0.03 eV, or once they are under 0.35 eV/Å and two steps have gained under 0.03 eV.", "check_against_measurements": {"summary": "This method failed its comparison with measurements on such contacts. Against published electron barriers of 13 contacts on GaN and AlN, it was 1.16 eV off (root mean square), though studies of n-type and p-type layers differ by more than that among themselves. Within one study, the difference between two contacts was 1.00 eV off, which is worse than the 0.42 eV of predicting none. AlGaN₂, BN, most compounds and interface energies are unchecked. That comparison came before the search was made to favour stoichiometric faces, and a rerun of most of its cases was still worse than predicting none. The calculated gaps of GaN and AlN are 3.15 and 5.61 eV, against a measured 3.43 (Liu et al., MRS Proceedings) and 6.02 (Physical Review B 82, 075208, 2010). So these values are this method's, and aren't known to be a real contact's.", "properties": {}}, "notes": ["with one cell, the barrier is that of the arrangement found, and another search could give a different one", "on this polar face the barrier is rough, as the potential's slope in the semiconductor's middle is followed in a straight line to the face", "every interface is clean and at 0 K; the search lets the outer 3 to 4 Å of each crystal mix, which for a reactive metal can take up most or all of the contact, as that may be only 11 Å thick", "the search is short and can miss the lowest arrangement, and the barriers have no image lowering or band bending", "the k-mesh is shifted to leave out the zone's centre, so states at a band's very edge aren't sampled; a negative barrier means that the Fermi level lies in the band, and its size is rough", "VASP supplied the band edges' small steps from the k-mesh to the true extrema, and the spin–orbit shift", "in choosing the cells, any more or less N than a stoichiometric face has was priced at whichever end of the semiconductor's range of chemical potentials favours it least", "the search could add or remove outer atoms, so the element that meets the contact needn't be the one that usually ends this face"], "caution": "Some of these results are doubtful; see the notes after them.", "electron_barrier_eV": 1.57, "hole_barrier_eV": 1.59, "hse06_band_gap_eV": 3.15, "interface_energy_J_per_m2": 0.97, "interface_energy_with_no_reservoir_J_per_m2": 1.57, "values_are": "means over the cells", "cells_without_a_result": 0, "barrier_standard_error_eV": 0.27, "barrier_standard_error_is": "from the 0.27 eV by which such a contact's cells usually scatter", "chemical_potentials_against_the_elements_eV": {"Ga": -0.65, "N": -0.65, "Mo": -0.13, "C": -0.26}, "cells": [{"contact_face": "(100)", "contact_strains_percent": [6.0, 5.4], "area_angstrom2": 35.2, "formula": "C14Ga32Mo28N36", "electron_barrier_eV": 1.57, "hole_barrier_eV": 1.59, "interface_energy_J_per_m2": 0.97, "rough_electron_barrier_at_the_opposite_face_eV": 1.09, "k_mesh": [6, 4, 1], "largest_force_eV_per_angstrom": 0.038, "relaxation_settled": true, "thickest_mixed_layer_angstrom": 0.0, "contact_atoms": 42, "contact_atoms_over_3.6_angstrom_from_the_semiconductors": 26, "structure_from_the_learned_potential": {"lattice_angstrom": [[0.0, 5.523, 0.0], [-6.377, 0.0, 0.0], [3.178, 1.825, 37.384]], "species": ["C", "C", "C", "C", "Mo", "Mo", "Mo", "Mo", "N", "N", "N", "N", "Ga", "Ga", "Ga", "Ga", "N", "N", "N", "N", "Ga", "Ga", "Ga", "Ga", "N", "N", "N", "N", "Ga", "Ga", "Ga", "Ga", "N", "N", "N", "N", "Ga", "Ga", "Ga", "Ga", "N", "N", "N", "N", "Ga", "Ga", "Ga", "Ga", "N", "N", "N", "N", "Ga", "Ga", "Ga", "Ga", "N", "N", "N", "N", "Ga", "Ga", "Ga", "Ga", "N", "N", "N", "N", "Ga", "Ga", "Ga", "Ga", "N", "N", "N", "N", "Mo", "Mo", "Mo", "Mo", "C", "C", "Mo", "Mo", "Mo", "Mo", "C", "C", "Mo", "Mo", "Mo", "Mo", "C", "C", "Mo", "Mo", "Mo", "Mo", "C", "C", "Mo", "Mo", "Mo", "Mo", "C", "C", "Mo", "Mo", "Mo", "Mo"], "cartesian_positions_angstrom": [[-3.192, 1.802, -13.943], [-1.575, 4.56, -13.934], [-4.774, 4.601, -13.54], [-6.372, 1.841, -13.54], [-3.109, 0.024, -12.792], [-1.658, 2.782, -12.789], [-0.079, 5.467, -12.744], [-4.682, 2.703, -12.747], [0.003, 0.001, -10.677], [-4.774, 2.762, -10.678], [-3.18, -0.002, -10.69], [-1.592, 2.76, -10.69], [-0.0, 1.846, -10.049], [-3.177, 1.834, -10.055], [-1.595, 4.596, -10.054], [-4.771, 4.606, -10.049], [0.003, 1.842, -8.105], [-4.779, 4.603, -8.105], [-1.592, 4.602, -8.105], [-3.185, 1.84, -8.106], [-6.374, 0.001, -7.458], [-4.779, 2.762, -7.458], [-1.592, 2.762, -7.456], [-3.185, 0.001, -7.456], [-3.187, 0.0, -5.511], [-4.781, 2.761, -5.513], [0.002, 0.0, -5.513], [-1.593, 2.762, -5.511], [-4.781, 4.602, -4.865], [0.002, 1.841, -4.865], [-1.592, 4.603, -4.864], [-3.187, 1.841, -4.864], [-4.783, 4.602, -2.917], [0.0, 1.841, -2.917], [-1.594, 4.602, -2.917], [-3.188, 1.841, -2.917], [-3.188, 0.0, -2.277], [-4.783, 2.761, -2.277], [0.0, 0.0, -2.277], [-1.594, 2.761, -2.277], [-3.188, 0.0, -0.32], [-4.783, 2.761, -0.32], [0.0, 0.0, -0.32], [-1.594, 2.761, -0.32], [-4.783, 4.602, 0.32], [0.0, 1.841, 0.32], [-1.594, 4.602, 0.32], [-3.188, 1.841, 0.32], [-4.783, 4.602, 2.277], [0.0, 1.841, 2.277], [-1.594, 4.602, 2.277], [-3.188, 1.841, 2.277], [-3.188, 0.0, 2.917], [-4.783, 2.761, 2.917], [0.0, 0.0, 2.917], [-1.594, 2.761, 2.917], [-3.19, 0.001, 4.876], [-4.784, 2.76, 4.874], [-0.002, -0.002, 4.874], [-1.595, 2.762, 4.876], [-4.784, 4.6, 5.503], [-0.0, 1.839, 5.503], [-1.596, 4.604, 5.506], [-3.189, 1.842, 5.506], [-6.378, 1.836, 7.46], [-4.788, 4.598, 7.46], [-1.599, 4.606, 7.466], [-3.189, 1.844, 7.466], [-1.59, 2.763, 8.095], [-3.199, 0.002, 8.095], [-6.378, 5.52, 8.098], [-4.787, 2.759, 8.098], [-1.549, 2.786, 10.041], [-3.242, 0.024, 10.041], [-6.357, 5.496, 10.046], [-4.812, 2.736, 10.046], [-4.813, 4.607, 11.093], [-6.354, 1.841, 11.091], [-3.185, 1.84, 11.1], [-1.612, 4.6, 11.099], [-1.587, 0.893, 12.369], [-3.207, 3.656, 12.371], [-4.844, 2.706, 13.294], [-1.567, 2.756, 13.295], [-6.325, 5.47, 13.294], [-3.226, 5.52, 13.296], [-0.006, 3.673, 14.481], [-4.788, 0.911, 14.483], [-1.588, 4.575, 15.632], [-3.205, 1.815, 15.632], [-4.837, 4.628, 15.629], [-6.331, 1.869, 15.63], [-1.586, 0.908, 16.702], [-3.208, 3.669, 16.704], [-1.6, 2.744, 17.826], [-4.811, 2.71, 17.825], [-3.19, 5.504, 17.828], [-6.362, 5.473, 17.827], [-0.017, 3.653, 18.988], [-4.778, 0.89, 18.985], [-1.612, 4.618, 20.076], [-3.185, 1.854, 20.079], [-4.828, 4.586, 20.086], [-6.339, 1.823, 20.086], [-1.597, 0.932, 21.085], [-3.197, 3.693, 21.086], [-1.729, 2.673, 22.429], [-4.722, 2.767, 22.403], [-3.061, 5.434, 22.432], [-6.443, 5.538, 22.402]]}, "structure_relaxed_in_r2scan": {"lattice_angstrom": [[0.0, 5.523, 0.0], [-6.377, 0.0, 0.0], [3.183, 1.794, 37.494]], "species": ["C", "C", "C", "C", "Mo", "Mo", "Mo", "Mo", "N", "N", "N", "N", "Ga", "Ga", "Ga", "Ga", "N", "N", "N", "N", "Ga", "Ga", "Ga", "Ga", "N", "N", "N", "N", "Ga", "Ga", "Ga", "Ga", "N", "N", "N", "N", "Ga", "Ga", "Ga", "Ga", "N", "N", "N", "N", "Ga", "Ga", "Ga", "Ga", "N", "N", "N", "N", "Ga", "Ga", "Ga", "Ga", "N", "N", "N", "N", "Ga", "Ga", "Ga", "Ga", "N", "N", "N", "N", "Ga", "Ga", "Ga", "Ga", "N", "N", "N", "N", "Mo", "Mo", "Mo", "Mo", "C", "C", "Mo", "Mo", "Mo", "Mo", "C", "C", "Mo", "Mo", "Mo", "Mo", "C", "C", "Mo", "Mo", "Mo", "Mo", "C", "C", "Mo", "Mo", "Mo", "Mo", "C", "C", "Mo", "Mo", "Mo", "Mo"], "cartesian_positions_angstrom": [[-3.173, 1.862, -13.897], [-1.608, 4.62, -13.895], [-4.766, 4.605, -13.61], [-6.391, 1.84, -13.612], [-3.136, 0.041, -12.798], [-1.643, 2.798, -12.799], [-0.033, 5.492, -12.807], [-4.75, 2.732, -12.808], [-0.004, -0.003, -10.704], [-4.778, 2.759, -10.704], [-3.184, 0.006, -10.698], [-1.598, 2.767, -10.699], [-0.0, 1.843, -10.063], [-3.188, 1.844, -10.054], [-1.594, 4.604, -10.054], [-4.781, 4.604, -10.063], [0.0, 1.841, -8.105], [-4.782, 4.602, -8.105], [-1.594, 4.602, -8.094], [-3.188, 1.841, -8.094], [-6.377, -0.001, -7.461], [-4.782, 2.761, -7.461], [-1.594, 2.76, -7.459], [-3.188, -0.001, -7.459], [-3.189, -0.0, -5.508], [-4.783, 2.762, -5.51], [0.001, 0.001, -5.51], [-1.593, 2.761, -5.508], [-4.783, 4.603, -4.867], [0.0, 1.842, -4.867], [-1.594, 4.603, -4.869], [-3.188, 1.842, -4.869], [-4.783, 4.602, -2.917], [0.0, 1.841, -2.917], [-1.594, 4.602, -2.917], [-3.188, 1.841, -2.917], [-3.188, 0.0, -2.277], [-4.783, 2.761, -2.277], [0.0, 0.0, -2.277], [-1.594, 2.761, -2.277], [-3.188, 0.0, -0.32], [-4.783, 2.761, -0.32], [0.0, 0.0, -0.32], [-1.594, 2.761, -0.32], [-4.783, 4.602, 0.32], [0.0, 1.841, 0.32], [-1.594, 4.602, 0.32], [-3.188, 1.841, 0.32], [-4.783, 4.602, 2.277], [0.0, 1.841, 2.277], [-1.594, 4.602, 2.277], [-3.188, 1.841, 2.277], [-3.188, 0.0, 2.917], [-4.783, 2.761, 2.917], [0.0, 0.0, 2.917], [-1.594, 2.761, 2.917], [-3.188, 0.004, 4.867], [-4.782, 2.765, 4.868], [-0.001, 0.004, 4.868], [-1.594, 2.765, 4.867], [-4.782, 4.607, 5.51], [-0.0, 1.846, 5.51], [-1.595, 4.606, 5.512], [-3.187, 1.845, 5.513], [-6.376, 1.846, 7.46], [-4.784, 4.608, 7.46], [-1.596, 4.606, 7.462], [-3.187, 1.846, 7.464], [-1.592, 2.763, 8.113], [-3.189, 0.002, 8.109], [-6.379, 5.529, 8.098], [-4.782, 2.769, 8.1], [-1.558, 2.788, 10.046], [-3.22, 0.022, 10.042], [-6.37, 5.503, 10.036], [-4.794, 2.743, 10.037], [-4.858, 4.65, 11.141], [-6.286, 1.861, 11.138], [-3.296, 1.748, 11.102], [-1.5, 4.505, 11.098], [-1.576, 0.884, 12.348], [-3.214, 3.644, 12.351], [-4.83, 2.666, 13.348], [-1.609, 2.723, 13.338], [-6.337, 5.431, 13.345], [-3.185, 5.489, 13.337], [0.016, 3.631, 14.534], [-4.807, 0.868, 14.538], [-1.609, 4.584, 15.68], [-3.183, 1.823, 15.676], [-4.83, 4.598, 15.692], [-6.337, 1.842, 15.694], [-1.63, 0.872, 16.772], [-3.161, 3.633, 16.775], [-1.558, 2.677, 17.91], [-4.794, 2.682, 17.916], [-3.231, 5.443, 17.911], [-6.378, 5.442, 17.919], [0.018, 3.651, 19.066], [-4.813, 0.888, 19.058], [-1.647, 4.59, 20.176], [-3.156, 1.818, 20.183], [-4.78, 4.573, 20.172], [-6.386, 1.81, 20.17], [-1.617, 0.87, 21.196], [-3.173, 3.63, 21.197], [-1.583, 2.672, 22.483], [-4.79, 2.752, 22.475], [-3.208, 5.437, 22.482], [-6.381, 5.52, 22.481]]}}], "notes_on_the_results": {"notes": ["in cell 1 the two interfaces together hold much more N than the semiconductor's formula gives, as the search could add and remove atoms; a real contact with less N to draw on could have another barrier", "the search could add or remove atoms at the chemical potentials given, as if from a reservoir, and the interface energy includes what that gained; had the two crystals been their only source, with pure elements left over, the same cells would give 1.57 J/m², or less if those elements reacted in turn"]}, "run_times": ["structure search with the learned potential PET-MAD, 2 runs (110 to 157 atoms): 454 to 884 s each on 16 vCPUs (AMD EPYC).", "r²SCAN relaxation in our DFT code (110 atoms): 199 s on 16 vCPUs (Intel Xeon).", "r²SCAN single point in our DFT code (110 atoms): 686 s on 16 vCPUs (Intel Xeon)."]}